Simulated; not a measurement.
{"formula": "HfNb2Te6", "space_group": "C2/m", "property": "band gap", "method": {"name": "HSE06, without phonons or spin–orbit coupling", "program": "dft", "known_error": "In our tests HSE06 left no gap in two magnets that are measured to have one of about 1 eV or more."}, "notes": ["The calculation keeps the crystal's symmetry, so it could miss a gap that needs orbitals or charges to order, or atoms to pair.", "Spin–orbit coupling, which is left out, can open a gap in a partly filled 4d or 5d shell.", "An atomic sphere holds only a third to three quarters of a 4d or 5d ion's spin."], "caution": "The crystal's structure or ground state is in some doubt; see the notes after the results.", "structure": {"cell": {"a": 14.94, "b": 3.739, "c": 9.509, "beta": 108.57}, "sites": [["Hf", "2a", 0, 0, 0], ["Nb", "4i", 0.3527, 0, 0.6979], ["Te", "4i", 0.0115, 0, 0.3104], ["Te", "4i", 0.2989, 0, 0.3753], ["Te", "4i", 0.3515, 0, 0.9833]], "relaxed_in": "r²SCAN+rVV10", "starting_structure": "a calculated one from the Alexandria database"}, "values": {"band_gap_eV": 0.0, "sizes_of_the_largest_moments_within_atomic_spheres_μB": {"Nb": 0.54}}, "ground_state": {"method": "r²SCAN+rVV10", "program": "dft", "energy_above_hull_meV_per_atom": 67, "band_gap_eV": 0.0, "band_gap_with_spin_orbit_eV": 0.0, "magnetic_order": "antiferromagnetic"}, "notes_on_the_results": {"notes": ["The valence and conduction bands overlap, by at least 0.34 eV.", "The remaining notes are on the crystal's structure and ground state.", "Started from a learned potential's guess instead, DFT relaxes the crystal into another form, with space group C2/m and 28.16 Å³ per atom, which is 31 meV per atom lower, and which the energy above the hull doesn't count.", "Only some starts reach its moments, and DFT often gives such a metal moments that the real one lacks, so this one's may not be real."]}, "run_times": {"this_property": ["HSE06 single point with band energies (18 atoms, 36 k-points, bands at 15 k-points, spin-polarised): 3.1 min on 32 vCPUs (Intel Xeon).", "PBEsol+U single point, 8 runs (18 atoms, 8 k-points, spin-polarised): 27 to 35 s each on 4 vCPUs (Intel Xeon), summing to 4.0 min.", "PBEsol+U search for the lowest filling of the orbitals (18 atoms, 8 k-points, spin-polarised, light settings): 14 min on 4 vCPUs (Intel Xeon).", "HSE06 single point (18 atoms, 36 k-points, spin-polarised): 91 s on 32 vCPUs (Intel Xeon).", "Together these used 3.6 vCPU-hours."]}}